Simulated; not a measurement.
{"formula": "Cr5Rh6Sb", "space_group": "C2/m", "property": "orbital make-up of the electronic states", "method": {"name": "r²SCAN, with Löwdin's projections of the states", "program": "our DFT code", "known_error": "In our tests on 61 crystals, our DFT code and VASP agreed within 0.05 eV on a centre and 1 point on a share nine times in ten, but another choice of orbitals often changes a share by 10 to 60% of itself, and typically moves a centre by 0.1 eV, or by 0.3 for an early metal's d and 0.7 for a metal's p."}, "notes": ["Our DFT code projects the states on free atoms' orbitals, made orthogonal by Löwdin's method, and our own script averages over energy, so counts and shares are approximate.", "A shell's centre is the mean energy of the middle 80% of its filled states, over all its element's atoms, and its marks are the means around their 10% and 90% points. Its count includes its share of the bonds, so a formally empty shell has one too.", "Energies are from the Fermi level, and states are counted down to −12 eV, or −17 for Cr 3d, Sb 5s and Sb 5p. A shell may have gaps between its marks, so its centre is a mean and needn't be a level. Weight in a distant band can pull a mark far out, and the centre too.", "Densities of states are of both spins, and are converged to about 5%, except beside narrow peaks and in dips. Those at the Fermi level are averaged over about 0.1 eV, so beside a steep edge they take in its tail.", "The rest of the states lies in shells that aren't named, such as most elements' outer s, or in no orbital, as between the atoms. Most metals' empty p shells aren't projected on, so their neighbours' counts and shares take in part of that weight.", "These states are calculated without spin–orbit coupling, which would split Sb 5p.", "The remaining notes are on the crystal's structure and ground state.", "r²SCAN can give a metal moments that are too large, or that the real one lacks, and can choose the wrong order.", "r²SCAN's large moments on Cr made several metals' volumes over 5% too large in our tests."], "caution": "The crystal's structure or ground state is in some doubt; see the notes after the results.", "values": {"filled_shells": {"Cr 3d": {"electrons_per_atom": 4.9, "centre_eV": -1.98, "lower_mark_eV": -4.3, "upper_mark_eV": -0.5}, "Rh 4d": {"electrons_per_atom": 8.3, "centre_eV": -2.8, "lower_mark_eV": -4.7, "upper_mark_eV": -0.9}, "Sb 5s": {"electrons_per_atom": 1.5, "centre_eV": -10.68, "lower_mark_eV": -11.6, "upper_mark_eV": -2.9}, "Sb 5p": {"electrons_per_atom": 3.3, "centre_eV": -4.93, "lower_mark_eV": -6.6, "upper_mark_eV": -1.2}}, "states_at_the_fermi_level_per_eV_per_atom": 0.73, "mean_states_per_eV_per_atom_in_ranges_from_the_fermi_level": {"−1.5 to 0 eV": 1.32, "−0.3 to 0 eV": 0.73, "0 to 0.3 eV": 0.74, "0 to 1.5 eV": 0.5}, "shares_at_the_fermi_level_percent": {"Cr 3d": 44, "Rh 4d": 39, "Sb 5p": 2, "the rest": 15}, "states_at_the_fermi_level_per_eV_per_atom_of_its_element": {"Cr 3d": 0.77, "Rh 4d": 0.58, "Sb 5s": 0.027, "Sb 5p": 0.15}}, "structure": {"cell": {"a": 13.335, "b": 5.582, "c": 4.576, "beta": 94.39}, "sites": [["Cr", "2a", 0, 0, 0], ["Cr", "4i", 0.1682, 0, 0.6606], ["Cr", "4i", 0.3274, 0, 0.3488], ["Rh", "4h", 0, 0.2439, 0.5], ["Rh", "8j", 0.168, 0.2472, 0.1599], ["Sb", "2b", 0, 0.5, 0]], "relaxed_in": "r²SCAN", "starting_structure": "a calculated one from the Alexandria database"}, "ground_state": {"method": "r²SCAN", "program": "our DFT code", "energy_above_hull_meV_per_atom": 0, "magnetic_order": "antiferromagnetic"}, "notes_on_the_results": {"notes": ["Within 1.5 eV of the Fermi level the density of states, per eV and atom and averaged over about 0.1 eV, is highest (1.81) at −0.80 eV. Within 1.5 eV of the Fermi level it is lowest (0.17) at +1.25 eV.", "The remaining notes are on the crystal's structure and ground state.", "The crystal's relaxation began in space group Immm with 12 atoms in the primitive cell, and didn't keep that symmetry.", "Against the structure on which the magnetic orders were first compared, the lowest one's relaxation strains the crystal by up to 14.9% and shifts atoms by up to 0.10 Å."]}, "run_times": {"this_property": ["Our DFT code, r²SCAN single point with density of states (24 atoms, 7×7×7 k-mesh, 13×13×13 k-mesh for the density of states, spin-polarised): 6.2 min on 16 vCPUs (AMD EPYC)."]}}